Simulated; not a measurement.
{"formula": "Cs2Se", "space_group": "Fdd2", "property": "band gap", "method": {"name": "HSE06, without phonons or spin–orbit coupling, but for the values that name the coupling", "program": "dft", "known_error": "In our tests on 150 semiconductors to which it gave 1 to 4 eV, HSE06 missed the measured gap by 0.3 eV on average, and was up to about 1 eV too narrow in ionic ones."}, "notes": ["HSE06's band edges were sought on its k-mesh, at points where the ground state's bands lie at or near their edges, and where its own levels pointed to a narrower gap. So a place that symmetry doesn't fix is usually taken from those bands, and is only rough.", "In our tests on 16 gaps under 4 eV, HSE06 with the coupling was 0.2 eV narrower than measured on average, and it can be 1 eV narrower in an ionic crystal.", "Coordinates of k are in the reciprocal axes of the conventional cell.", "The remaining notes are on the crystal's structure and ground state.", "A real form can lie above another if it is made at high pressure or temperature. DFT can also misrank two forms, as r²SCAN puts rutile above anatase, and hcp Co above bcc."], "caution": "The crystal's structure or ground state is in some doubt; see the notes after the results.", "structure": {"cell": {"a": 10.823, "b": 18.83, "c": 5.422}, "sites": [["Cs", "16b", 0.0689, 0.1847, 0], ["Se", "8a", 0, 0, 0.2374]], "relaxed_in": "r²SCAN+rVV10", "starting_structure": "a calculated one from the Materials Project"}, "values": {"band_gap_eV": 2.81, "gap_type": "indirect", "valence_top_at": "near k = (0.7, 1, 0.14)", "conduction_bottom_at": "Γ", "least_direct_gap_eV": 3.06, "least_direct_gap_at": "Γ", "band_gap_with_spin_orbit_eV": 2.73}, "ground_state": {"method": "r²SCAN+rVV10", "program": "dft", "energy_above_hull_meV_per_atom": 78, "band_gap_eV": 2.31, "magnetic_order": "none"}, "notes_on_the_results": {"notes": ["The gap with spin–orbit coupling is HSE06's, less the 0.08 eV that the coupling takes from the gap in r²SCAN on this structure.", "The remaining notes are on the crystal's structure and ground state.", "The crystal lies 78 meV per atom above another structure of this formula, one from the Materials Project in space group Pnma."]}, "run_times": {"this_property": ["HSE06 single point with band energies (6 atoms, 75 k-points, bands at 5 k-points): 25 s on 16 vCPUs (AMD EPYC).", "r²SCAN single point, 2 runs (6 atoms): 9 s (48 k-points) and 17 s (160 k-points) on 4 vCPUs (AMD EPYC).", "r²SCAN single point with band energies, 3 runs (6 atoms, 48 k-points): from 12 s (bands at 15 k-points) to 17 s (bands at 42 k-points) on 4 vCPUs (AMD EPYC), summing to 46 s.", "r²SCAN+SOC single point with band energies (6 atoms, 48 k-points, with a search for the band edges over many further k-points): 22 s on 16 vCPUs (AMD EPYC).", "Together these used 17 vCPU-minutes.", "Of these, the runs added for a study of the band edges with spin–orbit coupling (methods run: r²SCAN, r²SCAN+SOC) used 11 vCPU-minutes.", "A calculation may also rest on runs that weren't added for it."]}}